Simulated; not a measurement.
{"formula": "C16H14N2O", "space_group": "P-1", "property": "relaxed structure and formation energy", "method": {"name": "r²SCAN+rVV10", "program": "dft", "known_error": "On molecular and organic crystals with hydrogen in our tests, none with a Hubbard U, it put 14 formation energies 0.1 eV per atom below their measured enthalpies, and made volumes 5% too small, on average. Its competing phases and elements may have used any of our builds. Put on one zero, their energies agreed within 0.13 meV per atom in nine of ten, but about one magnetic run in fifty ended in another state."}, "notes": ["The hull is built from a list of measured and predicted phases of these elements, in the same method. Most of those were relaxed by a learned potential and then loosely by DFT, which in a few left the potential's cell as it was.", "The formation energy leaves out zero-point energy, which matters with so much hydrogen, and in our tests those of compounds rich in N–H bonds lay 0.06 to 0.19 eV per atom below their measured enthalpies.", "The cohesive energy is relative to free atoms, and not to free molecules.", "An organic compound can lie far above the hull and still keep, since its bonds change only over high barriers.", "The groups are judged by their atoms' distances, and leave out bonds to metals.", "A label such as C1 counts that element's sites, in the structure's order.", "The formation energy is relative to graphite, H₂ molecules, O₂ molecules and N₂ molecules.", "Our list of phases has no other structure of this formula, so none was compared.", "In a crystal of molecules, the gap in r²SCAN+rVV10 was typically 35 to 45% narrower than by G₀W₀ in our tests."], "structure": {"cell": {"a": 7.244, "b": 8.988, "c": 10.16, "alpha": 67.01, "beta": 89.2, "gamma": 82.59}, "sites": [["C", "2i", 0.0007, 0.2323, 0.4281], ["C", "2i", 0.0136, 0.7904, 0.1898], ["C", "2i", 0.0626, 0.5878, 0.6567], ["C", "2i", 0.0845, 0.9335, 0.1758], ["C", "2i", 0.1255, 0.6446, 0.2615], ["C", "2i", 0.2, 0.231, 0.4777], ["C", "2i", 0.2611, 0.9269, 0.2315], ["C", "2i", 0.2691, 0.372, 0.3515], ["C", "2i", 0.3039, 0.6362, 0.319], ["C", "2i", 0.3101, 0.3682, 0.1017], ["C", "2i", 0.3616, 0.8459, 0.8002], ["C", "2i", 0.3696, 0.3145, 0.2443], ["C", "2i", 0.3738, 0.7786, 0.3035], ["C", "2i", 0.4148, 0.3151, 0.0082], ["C", "2i", 0.4214, 0.7922, 0.9429], ["C", "2i", 0.465, 0.7925, 0.7075], ["H", "2i", 0.0016, 0.8333, 0.6429], ["H", "2i", 0.0037, 0.0508, 0.1166], ["H", "2i", 0.0925, 0.8172, 0.485], ["H", "2i", 0.1224, 0.2064, 0.855], ["H", "2i", 0.183, 0.4528, 0.063], ["H", "2i", 0.196, 0.2623, 0.5715], ["H", "2i", 0.2353, 0.9312, 0.7607], ["H", "2i", 0.2885, 0.1151, 0.5025], ["H", "2i", 0.314, 0.0392, 0.2165], ["H", "2i", 0.3414, 0.8348, 0.0153], ["H", "2i", 0.3684, 0.3593, 0.8969], ["H", "2i", 0.417, 0.8332, 0.5965], ["H", "2i", 0.4768, 0.5478, 0.616], ["H", "2i", 0.5126, 0.7741, 0.3441], ["O", "2i", 0.2205, 0.5142, 0.6771], ["N", "2i", 0.0945, 0.4832, 0.2938], ["N", "2i", 0.3824, 0.4754, 0.389]], "relaxed_in": "r²SCAN+rVV10", "before_relaxation": {"source": "a measured one from the Crystallography Open Database", "space_group": "P-1", "cell": {"a": 7.297, "b": 9.108, "c": 10.372, "alpha": 66.8, "beta": 88.95, "gamma": 82.51}, "sites": [["C", "2i", 0.001, 0.2359, 0.4277], ["C", "2i", 0.0164, 0.7875, 0.1905], ["C", "2i", 0.0609, 0.5861, 0.6566], ["C", "2i", 0.0871, 0.9292, 0.176], ["C", "2i", 0.1272, 0.6433, 0.2614], ["C", "2i", 0.2002, 0.2336, 0.4751], ["C", "2i", 0.2621, 0.9225, 0.2311], ["C", "2i", 0.2693, 0.3729, 0.3503], ["C", "2i", 0.3038, 0.6349, 0.3179], ["C", "2i", 0.306, 0.3698, 0.1048], ["C", "2i", 0.3655, 0.8399, 0.8044], ["C", "2i", 0.3682, 0.3164, 0.244], ["C", "2i", 0.3733, 0.775, 0.3027], ["C", "2i", 0.4087, 0.3185, 0.011], ["C", "2i", 0.4279, 0.7859, 0.9437], ["C", "2i", 0.4666, 0.7887, 0.7113], ["H", "2i", 0.002, 0.827, 0.6311], ["H", "2i", 0.0148, 0.0308, 0.128], ["H", "2i", 0.0777, 0.8076, 0.4907], ["H", "2i", 0.1027, 0.2092, 0.8468], ["H", "2i", 0.1938, 0.4411, 0.0733], ["H", "2i", 0.2024, 0.2533, 0.5623], ["H", "2i", 0.2537, 0.9118, 0.773], ["H", "2i", 0.2763, 0.1293, 0.4908], ["H", "2i", 0.3071, 0.0199, 0.22], ["H", "2i", 0.3586, 0.8206, 0.0074], ["H", "2i", 0.3661, 0.3555, 0.9161], ["H", "2i", 0.4231, 0.8254, 0.6166], ["H", "2i", 0.493, 0.5435, 0.6207], ["H", "2i", 0.4928, 0.7713, 0.3397], ["O", "2i", 0.2171, 0.5129, 0.6772], ["N", "2i", 0.096, 0.4831, 0.2931], ["N", "2i", 0.3817, 0.4744, 0.3883]]}}, "values": {"formation_energy_eV_per_atom": -0.074, "energy_above_hull_meV_per_atom": 172, "cohesive_energy_eV_per_atom": 5.18, "band_gap_eV": 3.14, "gap_is_direct": true, "least_direct_gap_eV": 3.14, "density_g_per_cm3": 1.38, "volume_Å3_per_atom": 9.14, "magnetic_order": "none", "covalent_groups_of_non_metals_per_formula_unit": {"C16H14N2O": 1}, "dimensions_of_bonding": 0, "is_polar": false, "nearest_neighbours_Å": {"H–N": 1.02, "C–H": 1.08, "C–O": 1.22, "C–N": 1.37, "C–C": 1.38}, "neighbours": {"C1 and C6": "2 H at 1.09 to 1.10 Å (109° apart) and 2 C at 1.52 to 1.54 Å (C–C–C 103°)", "C2, C4, C7, C10, C11, C13, C14, C15 and C16": "1 H at 1.08 to 1.09 Å and 2 C at 1.38 to 1.40 Å (C–C–C 117 to 122°)", "C3": "1 O at 1.22 Å, 1 N at 1.37 Å and 1 C at 1.52 Å", "C5 and C9": "2 C at 1.38 to 1.41 Å and 1 N at 1.38 to 1.40 Å", "C8": "2 N at 1.47 and 1.48 Å and 2 C at 1.52 and 1.54 Å", "C12": "3 C (1 at 1.39, 1 at 1.40 and 1 at 1.52 Å)", "H1, H2, H3, H4, H5, H6, H7, H8, H9, H10, H11, H12 and H14": "1 C at 1.08 to 1.10 Å", "H13": "1 N at 1.02 Å, facing 1 O at 1.97 Å (N–H···O 160°)", "O": "1 C at 1.22 Å", "N1": "3 C (1 at 1.37, 1 at 1.40 and 1 at 1.48 Å)", "N2": "1 H at 1.02 Å and 2 C at 1.38 and 1.47 Å (C–N–C 108°)"}, "lowest_mixture_of_other_formulas": [{"formula": "C", "share_of_atoms": 0.439}, {"formula": "CH4", "space_group": "I-43m", "share_of_atoms": 0.227, "formation_energy_eV_per_atom": -0.258, "structure_is_from": "the Materials Project"}, {"formula": "NH3·H2O", "space_group": "Pbca", "share_of_atoms": 0.212, "formation_energy_eV_per_atom": -0.675}, {"formula": "NH3", "space_group": "P2_13", "share_of_atoms": 0.121, "formation_energy_eV_per_atom": -0.365, "structure_is_from": "the Materials Project"}], "energy_above_that_mixture_meV_per_atom": 172}, "measured": ["Measured at 100 K: a = 7.297 Å, b = 9.108 Å, c = 10.372 Å, α = 66.80°, β = 88.95° and γ = 82.51° (Grinev and Egorova, Acta Crystallographica C, 2013; COD 2019076). The relaxed volume is 3.9% smaller. In the measured cell, the relaxed fractional coordinates put every atom but H within 0.07 Å of its measured place, and every H within 0.21 Å. A measured place of H is often rough, above all where it was found with X-rays, which hardly see H and put it too near the atom that it is bonded to."], "notes_on_the_results": {"notes": ["DFT reaches this structure both by itself and after a learned potential has taken the relaxation's first steps. No distortion of lower symmetry was looked for, except any that an order of spins or orbitals brings, so the crystal may be unstable against one.", "The strongest bonds, judged by their lengths, form separate C₁₆H₁₄ON₂ groups, and the shortest contact between those is H–O at 1.97 Å. Between atoms other than H it is O–N at 2.95 Å.", "No moments survive from a start with parallel spins.", "The band gap is direct, at the zone-boundary point k = (0.5, 0, −0.5). The valence bands are as high at a point near k = (0.38, −0.28, 0.33), to within 0.01 eV. Here k is in the reciprocal axes of the conventional cell."]}, "run_times": {"relaxation_and_ground_state": ["The learned potential PET-MAD, first guess at the structure, which DFT may not use (66 atoms): 50 s on 4 vCPUs (AMD EPYC).", "r²SCAN+rVV10 single point, 2 runs (66 atoms, spin-polarised): 15 s (18 k-points) and 29 s (24 k-points) on 16 vCPUs (Intel Xeon).", "r²SCAN+rVV10 relaxation, 5 runs (66 atoms): from 15 s (24 k-points, 2 steps) to 31 s (18 k-points, 14 steps) on 16 vCPUs (Intel Xeon), summing to 99 s.", "r²SCAN+rVV10 single point with band energies, 2 runs (66 atoms, 24 k-points): 41 s (bands at 79 k-points) and 43 s (bands at 75 k-points) on 16 vCPUs (Intel Xeon).", "Together these used 64 vCPU-minutes."]}}